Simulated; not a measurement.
{"formula": "Eu2MgVO6", "space_group": "C2/m", "property": "Mössbauer parameters", "of": {"nucleus": "151Eu"}, "method": {"name": "r²SCAN", "program": "dft", "known_error": "In our tests its isomer shifts missed 26 measured ones by 1.3 mm/s on average, of a range of 14."}, "notes": ["The parameters are for atoms at rest. Velocities are for the γ ray of 21.54 keV. The coupling is eQVzz, for the ground level's tabulated quadrupole moment Q of +903 mb (Stone, IAEA, INDC(NDS)-0833, 2021).", "The isomer shift is against EuF₃, from the density at the nucleus by a straight line that is fitted to the measured shifts of 26 sites. It spreads the shifts of Eu(II) about half as widely again as they are measured. For Eu(III) it has held only in oxides and a fluoride. Beside Cl and Br, r²SCAN left that ion partly divalent, and its shift 4 mm/s too low. We haven't compared this nucleus's calculated couplings with measured ones.", "Spin–orbit coupling is left out, which can move the gradients at and beside Eu. In our tests it moved some heavy elements' by next to nothing, and Bi's in Bi₂Se₃ by over half.", "The gradients are those of the magnetic state, whose order, uneven filling of the orbitals or slight distortion can give a site a gradient or an asymmetry that the structure's symmetry forbids.", "In a metal, Eu that is really trivalent or of intermediate valence can come out too nearly divalent, with a shift that is several mm/s too low.", "The remaining notes are on the crystal's structure and ground state.", "r²SCAN can make the volume of a compound of divalent Eu 5% too small. It also binds trivalent Eu too weakly, by about 0.6 eV for each Eu atom beyond its usual error, in our test against measurement.", "r²SCAN can choose the wrong magnetic order in a metal."], "caution": "The crystal's structure or ground state is in some doubt; see the notes after the results.", "structure": {"cell": {"a": 9.371, "b": 5.417, "c": 5.494, "beta": 125.37}, "sites": [["Eu", "4i", 0.2493, 0, 0.7403], ["Mg", "2a", 0, 0, 0], ["V", "2d", 0, 0.5, 0.5], ["O", "4i", 0.2621, 0, 0.1853], ["O", "8j", 0.0424, 0.2577, 0.3042]], "relaxed_in": "r²SCAN", "starting_structure": "a guess, made by putting other elements into another crystal's structure, and relaxing or resizing it with learned potentials"}, "values": {"sites": {"Eu": {"isomer_shift_mm_per_s": -5.6, "quadrupole_coupling_mm_per_s": null}}}, "ground_state": {"method": "r²SCAN", "program": "dft", "energy_above_hull_meV_per_atom": 39, "magnetic_order": "ferromagnetic"}, "notes_on_the_results": {"notes": ["At Eu the calculation gives a quadrupole coupling eQVzz of −13.60 mm/s, from Vzz = −10.8 along c (towards a neighbouring O) and η = 0.64, with Vzz in 10²¹ V/m².", "No quadrupole coupling is given as a value, since the f shell isn't half full, and this calculation can't be relied on for which of its orbitals are filled.", "No hyperfine field is given, since in our tests at Eu and Gd its contact part was 3 to 8 times the whole measured field.", "The remaining notes are on the crystal's structure and ground state.", "The crystal's relaxation began in space group R-3 with 10 atoms in the primitive cell, and didn't keep that symmetry.", "Its Eu has a moment of about 6 μB, which marks it as trivalent, or nearly so. The real trivalent ion has no moment in its ground state, since its orbital moment, which is left out here, cancels its spin. r²SCAN also puts its one empty majority-spin 4f level at or just above the Fermi level, which closes any real gap or makes it far too narrow.", "r²SCAN puts europium's filled 4f states too high, which often closes a gap, and then makes its magnetic order unreliable. In that functional the crystal's electrons nearly fill whole bands, so the real one may well be a semiconductor."]}, "run_times": {"this_property": ["r²SCAN single point with electric field gradients, 2 runs (10 atoms, spin-polarised): 4.1 min (12×12×12 k-mesh) and 11 min (15×15×15 k-mesh) on 16 vCPUs (Intel Xeon)."]}}